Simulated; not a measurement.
{"formula": "TiNi2Al3", "space_group": "P4/mmm", "property": "magnetic moments under pressure", "method": {"name": "r²SCAN, from cells of slightly less and more volume with the shape and atoms relaxed, at 0 K", "program": "dft", "known_error": "In our tests of r²SCAN on three strongly magnetic metals, the net moment's fall with pressure was within 12% of the measured one in two of them, but three times too small in YFe₂, and in 29 crystals whose d ln m/d ln V was 1 or more, another meta-GGA found no magnetic order in half, and typically differed by a factor of two in the rest."}, "caution": "The crystal's structure or ground state is in some doubt; see the notes after the results.", "structure": {"cell": {"a": 2.853, "c": 9.694}, "sites": [["Ti", "1a", 0, 0, 0], ["Ni", "2g", 0, 0, 0.3525], ["Al", "1d", 0.5, 0.5, 0.5], ["Al", "2h", 0.5, 0.5, 0.2034]], "relaxed_in": "r²SCAN", "starting_structure": "a calculated one from the Alexandria database"}, "values": {"log_moment_slope_with_log_volume": null, "hydrostatic_bulk_modulus_GPa": 149}, "ground_state": {"method": "r²SCAN", "program": "dft", "energy_above_hull_meV_per_atom": 17, "magnetic_order": "antiferromagnetic", "kind_of_order_is_decided_in_this_method": false}, "notes_on_the_results": {"notes": ["With 2% less and more volume (steps of 0.02 in ln V), and the shape and atoms relaxed, in the same magnetic order, the pressure changes by +3.10 and −2.86 GPa, which is a bulk modulus of 149 GPa. Each 1% of volume changes a by 0.30% and c by 0.39%.", "The moments are too weak for a slope, at 0.048 μB per atom. From the squeezed cell to the stretched one, the integral of the spin density's size is 0.013, 0.048 and 0.067 μB per atom.", "The remaining notes are on the crystal's structure and ground state.", "The magnetic order is undecided, since the lowest states are too close to rank with confidence. Only some starts reach its moments, and DFT often gives such a metal moments that the real one lacks, so this one's may not be real."]}, "run_times": {"this_property": ["r²SCAN relaxation in a fixed cell, 6 runs (12 atoms, 576 k-points, spin-polarised): from 9 s (1 step) to 23 s (2 steps) on 16 vCPUs (AMD EPYC), summing to 1.8 min."]}}